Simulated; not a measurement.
{"formula": "SrNi2Rh", "space_group": "R-3m", "property": "relaxed structure and formation energy", "method": {"name": "r²SCAN", "program": "dft", "known_error": "On magnetic metals in our tests, it missed measured formation enthalpies by 0.08 eV per atom and volumes by 2% on average. Its competing phases and elements may have used any of our builds. Put on one zero, their energies agreed within 0.13 meV per atom in nine of ten, but about one magnetic run in fifty ended in another state."}, "notes": ["A learned potential took the relaxation's first steps, and DFT finished it. No distortion of lower symmetry was looked for, except any that an order of spins or orbitals brings, so the crystal may be unstable against one.", "The hull is built from a list of measured and predicted phases of these elements, in the same method. Most of those were relaxed by a learned potential and then loosely by DFT, which in a few left the potential's cell as it was.", "In our tests the cohesive energies of 22 transition metals missed by 0.4 eV per atom on average, and a compound carries its elements' errors in proportion.", "The states at the Fermi level are averaged over about 0.1 eV.", "The formation energy is relative to fcc Sr (ferromagnetic in r²SCAN, unlike the real metal; the moments lower that metal by about 8 meV per Sr atom), ferromagnetic fcc Ni and fcc Rh.", "Our list of phases has no other structure of this formula, so none was compared."], "caution": "Some of these results are doubtful; see the notes after them.", "structure": {"cell": {"a": 4.16, "c": 15.43}, "sites": [["Sr", "3a", 0, 0, 0], ["Ni", "6c", 0, 0, 0.185], ["Rh", "3b", 0, 0, 0.5]], "relaxed_in": "r²SCAN", "before_relaxation": {"source": "a calculated one from the Alexandria database", "space_group": "R-3m", "cell": {"a": 4.211, "c": 15.461}, "sites": [["Sr", "3a", 0, 0, 0], ["Ni", "6c", 0, 0, 0.1862], ["Rh", "3b", 0, 0, 0.5]]}}, "values": {"formation_energy_eV_per_atom": -0.084, "energy_above_hull_meV_per_atom": 48, "cohesive_energy_eV_per_atom": 4.22, "band_gap_eV": 0.0, "states_at_fermi_level_per_eV_per_atom": 1.57, "unenhanced_sommerfeld_coefficient_mJ_per_K2_per_mol_of_atoms": 3.71, "density_g_per_cm3": 6.63, "volume_Å3_per_atom": 19.27, "magnetic_order": "ferromagnetic", "kind_of_order_is_decided_in_this_method": false, "net_moment_μB_per_formula_unit": 0.76, "dimensions_of_bonding": 3, "is_polar": false, "nearest_neighbours_Å": {"Ni–Rh": 2.42, "Sr–Ni": 2.85}, "neighbours": {"Sr": "8 Ni (2 at 2.85 and 6 at 3.32 Å, the nearest two 180° apart) and 6 Rh at 3.52 Å", "Ni": "3 Rh at 2.42 Å, 3 Ni at 2.47 Å and 4 Sr (1 at 2.85 and 3 at 3.32 Å)", "Rh": "6 Ni at 2.42 Å and 6 Sr at 3.52 Å [distorted icosahedron]"}, "lowest_mixture_of_other_formulas": [{"formula": "Ni", "share_of_atoms": 0.417}, {"formula": "Sr2NiRh", "space_group": "R3m", "share_of_atoms": 0.333, "formation_energy_eV_per_atom": -0.188, "structure_is_from": "Alexandria"}, {"formula": "SrRh2", "space_group": "Fd-3m", "share_of_atoms": 0.25, "formation_energy_eV_per_atom": -0.278, "structure_is_from": "the Materials Project"}], "energy_above_that_mixture_meV_per_atom": 48}, "notes_on_the_results": {"notes": ["The relaxed crystal is itself among the listed phases, one from Alexandria.", "The magnetic order is undecided, since the lowest states are too close to rank with confidence. DFT often gives a metal weak moments that the real one lacks, so this one's may not be real."]}, "run_times": {"relaxation_and_ground_state": ["The learned potential PET-OMat, first guess at the structure, which DFT may not use (4 atoms): 12 s on 4 vCPUs (AMD EPYC).", "r²SCAN single point, 8 runs: from 6 s (4 atoms, 500 k-points, light settings) to 21 s (8 atoms, 392 k-points, spin-polarised, light settings) on 4 vCPUs (AMD EPYC), summing to 98 s.", "r²SCAN single point, 5 runs (8 atoms, spin-polarised): from 7 s (250 k-points, light settings) to 24 s (1,728 k-points) on 16 vCPUs (AMD EPYC), summing to 62 s.", "r²SCAN relaxation, 3 runs (4 atoms, spin-polarised, 5 steps): from 12 s (675 k-points) to 28 s (3,456 k-points) on 16 vCPUs (AMD EPYC), summing to 64 s.", "r²SCAN single point with band energies (4 atoms, 3,456 k-points, bands at 264 k-points, spin-polarised): 19 s on 16 vCPUs (AMD EPYC).", "Together these used 46 vCPU-minutes."]}}